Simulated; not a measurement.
{"formula": "Ru2CrAl", "space_group": "Fm-3m", "property": "Mössbauer parameters", "of": {"nucleus": "99Ru"}, "method": {"name": "r²SCAN", "program": "dft", "known_error": "In our tests its isomer shifts missed 11 measured ones by 0.06 mm/s on average, of a range of 1.9."}, "notes": ["The parameters are for atoms at rest. Velocities are for the γ ray of 89.4 keV. The coupling is eQVzz, for the excited level's tabulated quadrupole moment Q of +231 mb (Stone, IAEA, INDC(NDS)-0833, 2021).", "The hyperfine field rests on the calculated magnetic order, leaves out its orbital and dipolar parts, which can be as large, and isn't given as a value. In our tests on two oxides, with parallel spins, it was 0.9 and 2.9 times the measured one.", "The isomer shift is against Ru metal, from the density at the nucleus by a straight line that is fitted to the measured shifts of 11 sites. Four of those are complex ions, which we calculated in salts of our own choice. We haven't compared this nucleus's calculated couplings with measured ones.", "The gradients are those of the magnetic state, whose order, uneven filling of the orbitals or slight distortion can give a site a gradient or an asymmetry that the structure's symmetry forbids.", "The remaining notes are on the crystal's structure and ground state.", "r²SCAN puts the magnetic metals Cr, Fe and Co too low in energy beside many of their compounds, so one that has been made can seem unstable, most of all where that element is among its competing phases.", "r²SCAN can give a metal moments that are too large, or that the real one lacks, and can choose the wrong order."], "structure": {"cell": {"a": 5.938}, "sites": [["Ru", "8c", 0.25, 0.25, 0.25], ["Cr", "4a", 0, 0, 0], ["Al", "4b", 0.5, 0.5, 0.5]], "relaxed_in": "r²SCAN", "starting_structure": "a calculated one from the Open Quantum Materials Database"}, "values": {"sites": {"Ru": {"isomer_shift_mm_per_s": -0.2, "quadrupole_coupling_mm_per_s": 0.02, "Vzz_1e21_V_per_m2": 0.21, "asymmetry": 0.37, "Vzz_axis": "along ⟨100⟩", "contact_hyperfine_field_T": null}}}, "ground_state": {"method": "r²SCAN", "program": "dft", "energy_above_hull_meV_per_atom": 6, "magnetic_order": "antiferromagnetic"}, "notes_on_the_results": {"notes": ["At Ru the calculation gives a contact hyperfine field of zero.", "By Löwdin's projections, Ru's d orbitals hold 7.43 electrons, and dxy + dx²−y² − (dxz + dyz)/2 − dz² is +0.01, with z along the axis of Vzz. These counts move charge from anions to cations, so they compare only between sites with like neighbours, and to about 0.03 electron. A positive imbalance makes Vzz more positive, but uneven p orbitals, which aren't counted, often outweigh it.", "The structure's symmetry would allow no gradient at Ru, but the magnetic order, or a distortion too slight to be shown, breaks that symmetry.", "The remaining notes are on the crystal's structure and ground state.", "The crystal lies 6 meV per atom above another structure of this formula, one from OQMD in space group P4/mmm."]}, "run_times": {"this_property": ["r²SCAN single point with electric field gradients, 2 runs (16 atoms, spin-polarised): 53 s (432 k-points) and 72 s (972 k-points) on 16 vCPUs (Intel Xeon).", "r²SCAN single point (16 atoms, 1,024 k-points, spin-polarised): 1.9 min on 16 vCPUs (Intel Xeon).", "Together these used 63 vCPU-minutes."]}}